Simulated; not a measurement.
{"formula": "In2O3", "space_group": "Ia-3", "property": "a dopant's or impurity's charge states, levels and formation energy", "of": {"defect": "Ti on In's site", "site": ["In", "24d", 0.2839, 0, 0.25]}, "series": ["Guests on In's site in In2O3 (Ia-3)", "Ti on In's site in different crystals"], "results": {"r²SCAN": {"method": {"name": "r²SCAN supercell at one k-point, searched from several starting structures in PBEsol, corrected for its size, and set against HSE06's band edges", "program": "VASP 6.6.1 for the supercells and the alignment of the band edges, and our DFT code for the host's permittivities, gap in HSE06 and competing phases, with our own scripts for the search, the relaxations and the size correction", "known_error": "As it's run here, against 45 measured levels of 3d metals on a site (19 in Si or Ge), this method was 0.21 eV off on average, or 17% of the gap (101% at worst), and mostly too high, where guessing mid-gap is 24% off. Any that it didn't find in the gap (8) count as at its edge. That missed our pass mark, since it often mistook the change from one guest to another. As it's run here, 30 levels of 3d metals were 0.19 eV from measured ones on average, or 22% of their mean depth, and mostly too high. Any that it didn't find in the gap (1) count as at its edge. The tests of the method as it's run here weren't blind: the calculation, and our rules for which values count, were refined after results on those cases had been seen, though nothing was fitted to them. With earlier builds and no larger supercell, a blind test passed our mark on 28 levels of Ti to Cu, nearly all in tetrahedral semiconductors, whose depths were 0.18 eV from measured ones on average (21% of the mean depth), though both in gaps of over 3.5 eV were 0.8 eV too high. Formation energies were checked only for 8 interstitial 3d metals in Si, and were 0.43 eV (16%) from measured ones on average, and mostly too low.", "formation_energies": "They are VASP's, and aren't shifted to our DFT code's, since no repeat in that code gave one. Only one of the host's elements is set by our DFT code's formation energy of the host. VASP's PAW files here are lighter, and on 247 binary compounds such files' formation energies differed from our DFT code's by 2% on average, but by up to 0.6 eV an ion in oxides."}, "values": {"stable_charges": null, "transition_levels": null, "formation_energy_with_fermi_level_at_valence_band_top_eV": null, "formation_energy_with_fermi_level_in_mid_gap_eV": null}}, "HSE06": {"method": {"name": "HSE06 supercell at one k-point, with the atoms relaxed from where r²SCAN left them after a search in PBEsol, and corrected for its size", "program": "Our DFT code, after the semilocal runs in VASP 6.6.1, with our own scripts for the search, the relaxations and the size correction", "known_error": "As it's run here, against 45 measured levels of 3d metals on a site (19 in Si or Ge), this method was 0.18 eV off on average, or 16% of the gap (101% at worst), where guessing mid-gap is 24% off. Any that it didn't find in the gap (7) count as at its edge. That missed our pass mark, since it often mistook the change from one guest to another. As it's run here, 30 levels of 3d metals were 0.18 eV from measured ones on average, or 21% of their mean depth. Any that it didn't find in the gap (5) count as at its edge. The tests of the method as it's run here weren't blind: the calculation, and our rules for which values count, were refined after results on those cases had been seen, though nothing was fitted to them."}, "values": {"stable_charges": null, "transition_levels": null}}, "DD-RSH-CAM": {"method": {"name": "DD-RSH-CAM supercell at one k-point, with the atoms relaxed from where r²SCAN left them after a search in PBEsol, and corrected for its size", "program": "Our DFT code, after the semilocal runs in VASP 6.6.1, with our own scripts for the search, the relaxations and the size correction", "known_error": "As it's run here, against 42 measured levels of 3d metals on a site (19 in Si or Ge), this method was 0.23 eV off on average, or 19% of the gap (89% at worst), where guessing mid-gap is 24% off. Any that it didn't find in the gap (7) count as at its edge. That missed our pass mark, since it often mistook the change from one guest to another. It gave no value for 3 more. As it's run here, 27 levels of 3d metals were 0.44 eV from measured ones on average, or 51% of their mean depth. We count that as a miss. Any that it didn't find in the gap (7) count as at its edge. It gave no value for 3 more, which may be the harder ones. The tests of the method as it's run here weren't blind: the calculation, and our rules for which values count, were refined after results on those cases had been seen, though nothing was fitted to them."}, "values": {"stable_charges": null, "transition_levels": null}}}, "agreement": "No functional gave this defect settled charges or levels, so there are none to compare.", "explaining_quantities": {"about": "These are for the first supercell, and the charges that came out stable, except those whose energy is only an estimate. Each functional relaxes from the last one's structure, and stops once it's predicted to gain under 8 meV more (16 in r²SCAN, after its first step), so distances may be a few hundredths of an Å off its own minimum, or still the last one's. One k-point can split bonds that should be equal, by as much as 6% for a soft centre in a narrow gap, and so a splitting of that size doesn't show a real distortion. A guest's move off its site may be false too. Orbitals are Kohn–Sham ones at the supercell's one k-point, which misses the band edges, and count from that functional's own valence-band top with no correction for the cell's charge, so they aren't transition levels. The nearest atoms needn't all be bonded.", "host_band_edges_on_r²SCAN's_structure_with_the_mean_potentials_aligned": {"r²SCAN": {"valence_band_top_eV": 0.0, "conduction_band_bottom_eV": 1.66}, "HSE06": {"valence_band_top_eV": -0.75, "conduction_band_bottom_eV": 1.85}}, "r²SCAN": {"moments_and_shares": "within VASP's atomic spheres", "nearest_atoms_of_the_replaced_atom_Å": {"O": [2.14, 2.14, 2.21, 2.21, 2.23, 2.23]}, "by_charge": {"+1": {"is_settled": false, "nearest_atoms_Å": {"O": [1.95, 1.95, 1.98, 1.98, 2.13, 2.13]}, "guest_off_its_site_Å": 0.02, "largest_move_of_a_host_atom_Å": 0.24, "the_cell's_moment_μB": 0, "highest_filled_orbital": {"eV": -0.07, "percent_on_the_guest": 0}, "lowest_empty_orbital": {"eV": 2.56, "percent_on_the_guest": 1}}}}, "HSE06": {"moments_and_shares": "Hirshfeld's and Voronoi's, in our DFT code", "nearest_atoms_of_the_replaced_atom_Å": {"O": [2.14, 2.14, 2.2, 2.21, 2.22, 2.23]}, "by_charge": {"+1": {"is_settled": false, "nearest_atoms_Å": {"O": [1.94, 1.94, 1.97, 1.98, 2.13, 2.13]}, "guest_off_its_site_Å": 0.02, "largest_move_of_a_host_atom_Å": 0.25, "the_cell's_moment_μB": 0, "highest_filled_orbital": {"eV": -0.06, "percent_on_the_guest": 0}, "lowest_empty_orbital": {"eV": 3.52, "percent_on_the_guest": 1}}}}, "DD-RSH-CAM": {"moments_and_shares": "Hirshfeld's and Voronoi's, in our DFT code", "nearest_atoms_of_the_replaced_atom_Å": {"O": [2.14, 2.14, 2.21, 2.21, 2.22, 2.22]}, "by_charge": {"+1": {"is_settled": false, "nearest_atoms_Å": {"O": [1.94, 1.94, 1.97, 1.97, 2.12, 2.12]}, "guest_off_its_site_Å": 0.01, "largest_move_of_a_host_atom_Å": 0.25, "the_cell's_moment_μB": 0, "highest_filled_orbital": {"eV": -0.06, "percent_on_the_guest": 0}, "lowest_empty_orbital": {"eV": 4.62, "percent_on_the_guest": 0}}}}}, "structure": {"host": {"relaxed_in": "r²SCAN", "relaxed_by": "our DFT code", "cell": {"a": 10.157}, "sites": [["In", "8a", 0, 0, 0], ["In", "24d", 0.2839, 0, 0.25], ["O", "48e", 0.0954, 0.1401, 0.6322]], "starting_structure": "a measured one from the Crystallography Open Database"}, "defect_in_r²SCAN": {"supercell_vectors_Å": [[0.0, 0.0, -10.157], [0.0, 10.157, 0.0], [10.157, 0.0, 0.0]], "the_16_nearest_atoms_from_the_guest_by_charge_Å": {"+1, not settled": [["O", -1.42, -0.86, -1.01], ["O", -1.42, 0.87, 1.01], ["O", 0.64, -1.22, 1.42], ["O", 0.64, 1.23, -1.42], ["O", 1.19, -1.35, -1.14], ["O", 1.19, 1.35, 1.14], ["In", 2.21, 0.01, 2.52], ["In", 2.21, 0.0, -2.52], ["In", -0.31, 2.19, 2.54], ["In", -0.31, -2.19, -2.54], ["In", 2.21, -2.53, 0.32], ["In", 2.21, 2.54, -0.32], ["In", -2.85, 0.02, -2.54], ["In", -2.85, -0.02, 2.54], ["O", 3.53, -0.97, 1.11], ["O", 3.53, 0.97, -1.11]]}}}, "notes": {"on all the methods": ["Charges from +1 to −1 were calculated, in a supercell of 80 atoms whose images lie 10.2 Å apart. There, at one mean-value k-point, away from Γ, VASP relaxed 22 defect structures with PBEsol, and then, with r²SCAN, the best at each charge that the defect held. A relaxation stops, often at its first step in the second functional, once it is predicted to gain under 4 meV more in the first or 8 meV in the second (16 after its first step), and that gain is counted. One that runs out of steps may have up to 50 meV left. The size correction (after Kumagai and Oba) uses a static permittivity of 10.5. Each of two sites of In had its own search through the charges. The numbers here are for the site In2, on which the defect costs least in PBEsol at a charge of +1.", "The levels on the other site are only for information, and are from r²SCAN's energies, counted from HSE06's valence-band top. On In1 it costs 0.15 eV more in mid-gap, and has (+1/0) shallow, about 0.026 eV from the conduction-band bottom by a hydrogen-like model.", "Only the nearest neighbours are listed, so longer bonds may be left out.", "An element's sites are numbered in the order in which the structure lists them.", "Every value leaves out spin–orbit coupling, which in r²SCAN hardly changes the host's gap.", "The host was relaxed with its symmetry kept. On a coarser k-mesh that both codes took, VASP's gap with the supercell's PAW files differs from our DFT code's in HSE06 by +0.003 eV (+0.1%), and in DD-RSH-CAM by −0.003 eV (−0.1%).", "DD-RSH-CAM's share of exact exchange comes from the electronic permittivity in r²SCAN, and wasn't made self-consistent. Fitted to the screening in the random-phase approximation on r²SCAN's bands, its inverse range is 1.40 Å⁻¹.", "The search can miss a lower structure. In the quickest 59 settled defects of a random sample, twelve further random starting structures at each charge that they held lowered the least energy at some Fermi level by over 0.1 eV in 8, in r²SCAN's first supercell, and by up to 1.3 eV (26% of that gap). This record's search had no such random structures.", "To scale any error here, 0.1 eV is 3.8% of this crystal's gap in HSE06. The tests and other runs of ours that the methods' notes cite mostly used earlier builds of the programs."], "on r²SCAN": ["The band edges are HSE06's, by our DFT code, 2.6 eV apart, with the top placed by VASP. Aligned by the mean electrostatic potential, HSE06's valence-band top lies 0.75 eV below r²SCAN's, and its conduction-band bottom 0.19 eV above r²SCAN's, whose gap is 1.66 eV with the supercell's settings. Unless it is said below, a deep level stays put while those edges move, so its depth changes by that edge's shift.", "The defect's levels aren't settled, since at a charge of −1 a run didn't finish or didn't settle.", "The study goes on without counting those runs of the defect, so none of the numbers below is settled. That leaves no calculated state at a charge of −1, though one there may be stable. It may lie far lower, so any formation energy below may be far too high, and any charge beyond those that were calculated is a guess. As the Fermi level rises through the gap, the defect's charge goes from +1 to 0. (+1/0) is shallow: no deeper state of its electron was found, and a hydrogen-like model with a calculated band mass of 0.21 free-electron masses binds it by roughly 0.026 eV.", "At a charge of +1, it has 6 O at 1.95 to 2.13 Å, where In had 6 O at 2.14 to 2.23 Å.", "Formation energy, not settled: −1.46 eV with the Fermi level in mid-gap (−2.76 eV at the valence-band top and −0.18 eV at the conduction-band bottom), under the conditions of growth that favour the defect most, with chemical potentials, counted from the elements at 0 K, of −3.86 eV for Ti and −0.02 eV for In, in equilibrium with solid InO from Alexandria and solid In₂TiO₅ from the Materials Project. Where the energy is below zero, the defect would form until it had moved the Fermi level.", "At a charge of −1 at least one starting structure didn't settle, or moved atoms too far out for this cell, and is left out. Where Ti has a partly filled d or f shell, its levels are less sure, since r²SCAN misplaces such a shell. At a charge of −1 the extra electrons spread widely from each of the search's usual starting structures that settled in PBEsol, whose conduction band lies too low. So four distorted starting structures were relaxed again at a k-point where that band lies 1.64 eV higher. None gave a settled structure with those electrons localised in the gap. A DX centre isn't ruled out.", "The chemical potentials rest on energies at 0 K in r²SCAN, by our DFT code, of the elements, the host and any competing phases, each relaxed within its symmetry and searched for lower magnetic states in small cells. Those phases were picked from lists of known and predicted crystals by earlier calculations and learned potentials' estimates, so one may have been missed. Unmeasured cells that seem to be only the host with a little of the guest weren't counted.", "The potentials depend on a compound of which our lists have no measured structure. If it isn't really so stable, the defect would usually cost less."], "on HSE06": ["The defect's levels aren't settled, since at a charge of −1 a run didn't finish or didn't settle. The study goes on without counting those runs of the defect, so none of the numbers below is settled. That leaves no calculated state at a charge of −1, though one there may be stable. It may lie far lower, so any formation energy below may be far too high, and any charge beyond those that were calculated is a guess.", "Our DFT code then relaxed the perfect cell and two of the defect's structures in HSE06, on the same lattice. The perfect cell's atoms hardly moved. The valence-band top and the gap of 2.61 eV are HSE06's by our DFT code for the crystal's own cell, whose atoms were relaxed likewise, but on a k-mesh and with its symmetry kept. That hardly changed the gap.", "At each structure's end our DFT code searched for a lower electronic state, with the net spin free. The atoms were held in that search, so it can miss a state that is lower only once they have moved. For the states that count it found none more than 0.03 eV lower.", "As the Fermi level rises through the gap, the defect's charge goes from +1 to 0. (+1/0) is shallow: no deeper state of its electron was found, and a hydrogen-like model with a calculated band mass of 0.21 free-electron masses binds it by roughly 0.026 eV.", "Counting from the valence-band top, the study from r²SCAN's energies, in the same gap, has (+1/0) shallow, about 0.026 eV from the conduction-band bottom by a hydrogen-like model.", "At a charge of +1, it has 6 O at 1.94 to 2.13 Å, where In had 6 O at 2.14 to 2.23 Å.", "In HSE06 some of the charge is in a band at a charge of 0, so that state is left out.", "The defect's own relaxation in HSE06 gained 0.01 eV at +1.", "At a charge of −1 at least one starting structure didn't settle, or moved atoms too far out for this cell, and is left out. Where Ti has a partly filled d or f shell, its levels are less sure, since its starting structures and spins come from semilocal functionals, and a hybrid too can misplace such a shell. At a charge of −1 the extra electrons spread widely from each of the search's usual starting structures that settled in PBEsol, whose conduction band lies too low. So four distorted starting structures were relaxed again at a k-point where that band lies 1.64 eV higher. None gave a settled structure with those electrons localised in the gap. A DX centre isn't ruled out.", "These further numbers aren't settled. A state at a charge of 0 isn't counted, since some of the charge is in a band. If it is counted, then by HSE06's own states, at +1 and 0, (+1/0) lies 0.66 eV inside the conduction band. The energy of so spread an electron depends on the cell. At its one k-point, the perfect crystal's lowest empty level lies 0.93 eV above the conduction-band bottom, and the electron gains up to 0.12 eV by exchange with itself."], "on DD-RSH-CAM": ["The defect's levels aren't settled, since at a charge of −1 a run didn't finish or didn't settle. The study goes on without counting those runs of the defect, so none of the numbers below is settled. That leaves no calculated state at a charge of −1, though one there may be stable. It may lie far lower, so any formation energy below may be far too high, and any charge beyond those that were calculated is a guess.", "Our DFT code then relaxed the perfect cell and two of the defect's structures in DD-RSH-CAM, on the same lattice. The perfect cell's atoms moved by up to 0.01 Å, which gained 0.03 eV, and the defect's structures were given the same moves beforehand. The valence-band top and the gap of 3.68 eV are DD-RSH-CAM's by our DFT code for the crystal's own cell, whose atoms were relaxed likewise, but on a k-mesh and with its symmetry kept. That hardly changed the gap. DD-RSH-CAM's share of exact exchange falls from 100% at short range to 23% at long range, which is the inverse of the crystal's electronic permittivity, and is half way between at 0.3 Å.", "At each structure's end our DFT code searched for a lower electronic state, with the net spin free. The atoms were held in that search, so it can miss a state that is lower only once they have moved. For the states that count it found none more than 0.03 eV lower.", "As the Fermi level rises through the gap, the defect's charge goes from +1 to 0. (+1/0) is shallow: no deeper state of its electron was found, and a hydrogen-like model with a calculated band mass of 0.21 free-electron masses binds it by roughly 0.026 eV.", "Counting from the valence-band top, the study from r²SCAN's energies, in HSE06's gap of 2.6 eV, has (+1/0) shallow, about 0.026 eV from the conduction-band bottom by a hydrogen-like model.", "At a charge of +1, it has 6 O at 1.94 to 2.12 Å, where In had 6 O at 2.14 to 2.22 Å.", "In DD-RSH-CAM some of the charge is in a band at a charge of 0, so that state is left out.", "The defect's own relaxation in DD-RSH-CAM gained 0.02 eV at +1.", "At a charge of −1 at least one starting structure didn't settle, or moved atoms too far out for this cell, and is left out. Where Ti has a partly filled d or f shell, its levels are less sure, since its starting structures and spins come from semilocal functionals, and a hybrid too can misplace such a shell. At a charge of −1 the extra electrons spread widely from each of the search's usual starting structures that settled in PBEsol, whose conduction band lies too low. So four distorted starting structures were relaxed again at a k-point where that band lies 1.64 eV higher. None gave a settled structure with those electrons localised in the gap. A DX centre isn't ruled out.", "These further numbers aren't settled. A state at a charge of 0 isn't counted, since some of the charge is in a band. If it is counted, then by DD-RSH-CAM's own states, at +1 and 0, (+1/0) lies 0.40 eV inside the conduction band. The energy of so spread an electron depends on the cell. At its one k-point, the perfect crystal's lowest empty level lies 0.96 eV above the conduction-band bottom, and the electron gains up to 0.41 eV by exchange with itself."]}, "run_times": ["HSE06 single point, with a search for lower states, in our DFT code (80 atoms): 14 s on one H100.", "HSE06 relaxation, with a search for lower states, in our DFT code, 3 runs (80 atoms): 13 to 23 s each on one H200.", "HSE06 band edges of the host in our DFT code (40 atoms): 54 s on 16 vCPUs (AMD EPYC).", "HSE06 relaxation of the host's own cell in our DFT code (40 atoms): 105 s on 8 vCPUs (AMD EPYC).", "HSE06 band edges of the host in our DFT code (40 atoms): 225 s on 8 vCPUs (Intel Xeon).", "DD-RSH-CAM single point, with a search for lower states, in our DFT code (80 atoms): 454 s on 8 vCPUs (AMD EPYC).", "DD-RSH-CAM relaxation, with a search for lower states, in our DFT code (80 atoms): 398 s on 8 vCPUs (AMD EPYC).", "DD-RSH-CAM band edges of the host in our DFT code (40 atoms): 102 s on 16 vCPUs (AMD EPYC).", "DD-RSH-CAM relaxation of the host's own cell in our DFT code (40 atoms): 226 s on 8 vCPUs (Intel Xeon).", "DD-RSH-CAM band edges of the host in our DFT code (40 atoms): 318 s on 8 vCPUs (AMD EPYC).", "DD-RSH-CAM relaxation, with a search for lower states, in our DFT code, 2 runs (80 atoms): 26 to 47 s each on one H200."]}